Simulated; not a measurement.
{"title": "Selective deposition: binding and first reactions of HfCp(NMe₂)₃ [(cyclopentadienyl)tris(dimethylamido)hafnium] on TiN(111), with a full layer of NH in the places of the next N", "notation": "A star marks what is bound to the surface. Cp is cyclopentadienyl and NMe₂ is dimethylamido.", "series": [{"series": "Selective deposition: HfCp(NMe₂)₃ [(cyclopentadienyl)tris(dimethylamido)hafnium] on each surface", "what_changes": "the surface"}, {"series": "Selective deposition: each precursor on TiN(111), with a full layer of NH in the places of the next N", "what_changes": "the precursor"}], "method": {"slab": "The slab was cut from the bulk crystal, with 7 atomic layers, of which 4 are Ti. The lowest 3 are held at the bulk's places. A held layer of O covers its back. For this record DFT relaxed all but the 48 held atoms of the slab's 120 (Ti₄₈N₄₈H₁₂O₁₂), in a periodic cell of 10.35 by 10.35 Å at 120° (0.93 nm²) that is 32.5 Å high.", "dft": "Plane-wave PAW DFT, with a cutoff of 540 eV (around which the plane waves fade out), a 3×3 mesh of k-points shifted from Γ by 0.5 and 0.5 of a step, Gaussian smearing of 0.2 eV and a dipole correction. Each gas is one molecule in a box, at the same cutoff. Structures were converged on r²SCAN+rVV10's own forces, to 0.03 eV/Å unless a doubt says otherwise, by our optimiser, in which a learned potential only chooses the next point. Each energy is then a single point with a search for lower electronic states, magnetic ones included. The values in optB88-vdW, rev-vdW-DF2 and RPBE are such single points on r²SCAN+rVV10's structures, and not those methods' own minima or saddles. RPBE has no dispersion term, so can put a state that dispersion binds, as it does a large adsorbed molecule, far too high.", "search_for_poses": "Poses of the whole molecule were proposed by the learned potential PET-MAD-S 1.6.0 and another learned potential, from 240 starts and by brief heating. DFT relaxed 6 of the lowest. The bound state is the lowest that stayed whole, of those and of the reactions' own starts, and a lower one may exist.", "search_for_reactions": "The sorts of reaction were chosen by rule, from the molecule's groups and the face's sites. Each was searched with the potential PET-MAD (PET-MAD-S 1.6, learned from r²SCAN without spin), with D3(BJ) added, from many docked starts at a few sites of each kind and from the lowest poses, by climbing from half-made bonds and by driving them. DFT followed the likeliest paths of the likeliest sorts, going by their tops and by how firmly their products are held. A product is its own path's, and a lower one may lie at another site. A saddle has a negative curvature in DFT, and was followed down on both sides. No barrier was searched for between the gas, the bound state and a path's own start. A lower path, or another reaction altogether, may exist.", "warnings": "The optimiser's points go through the program's interface for dynamics, which can warn of a trajectory's energy whenever the search jumps to an unrelated structure. A real change of electronic state at a given structure shows against its single point, and is then listed as a doubt.", "states": "All of these are r²SCAN+rVV10's, unless a key names another method. An atom's number is its place in the cell, and a bonded neighbour is any atom within about 1.3 times the sum of the covalent radii, which at a saddle can be a mere contact. Energies count from the surface before the step, with any arriving gas far away. An imaginary wavenumber is from DFT's curvature along a direction that the optimiser's model gave, so its size is a lower limit. Where a molecule has no bound empty level, its LUMO is a state of its box. The dipole is the whole cell's, and is positive where its positive end is on top. Lists of vibrations hold the other atoms still, and so can give a smaller imaginary one. Positions are those of the molecule and the atoms that hold it, with the vacuum along +z."}, "known_errors": ["This method's transition states missed our check against measurements: r²SCAN+rVV10 put 18 of 19, mostly of small molecules on silicon and metals, lower against the gas than experiments do, and was off by 0.38 eV on average (76% of their mean size, or 3.7 decades in a rate at 250 °C), and rev-vdW-DF2 by 0.30 eV (59%). A second check judged r²SCAN+rVV10's mean errors by pass marks that we fixed beforehand. Its measurements are mostly of small molecules, and its desorptions mostly of weakly bound ones, near 200 K. The 55 free-energy barriers to desorption from metals were 22% off, mostly too high, which passes, but is no better than guessing one value for all (rev-vdW-DF2 was 30% off, mostly too low, and misses). Without Au and Ag r²SCAN+rVV10's error is 32%, which would miss. The 31 on bare oxides and graphite were 18% off, which passes (rev-vdW-DF2 was 29% off, and misses). The 20 prefactors of desorption were 1.5 decades off, mostly too high, which only just passes, but is no better than guessing one value for all. The 16 free-energy barriers to a first reaction on metals were 26% off, mostly too low, which misses (rev-vdW-DF2 was 26% off, mostly too low, and misses). The 14 free-energy barriers to a layer's decomposition on metals were 51% off, mostly too high, which misses, and is no better than guessing one value for all (rev-vdW-DF2 was 50% off, and misses). The worst was four times too high, in a perfect layer that left its fragments no free site, and 3 more layers gave no value. The 10 chances that a precursor reacts at a collision were 4.2 decades off, too high in 8, which misses, and is no better than guessing one value for all (rev-vdW-DF2 was 4.0 decades off, too high in 8, and misses). About half of those references are our estimates from the dose that saturates a face, whereas the calculation is for its best site. The 12 chances that H₂ or CH₄ reacts at a collision with a metal were 1.6 decades off, too high in 12, which passes (rev-vdW-DF2 was 1.0 decades off, too high in 10, and passes). The 43 full layers' densities were 27% off, which misses. On metals the outcome was right for 42 of 43 molecules that react on heating, and 18 of 27 that leave whole, which misses. Another 5 of its slowest cases hadn't ended. No rate was checked for a precursor of Mo, Ru or Hf, on a native oxide, or for any precursor on a layer.", "In r²SCAN+rVV10, 39 bound states moved by 0.02 eV on average (1% of the binding), and by 0.2 eV at most. The tops of 34 fastest reactions moved by 0.11 eV (11% of the barrier): four were lower by 0.1 to 0.5 eV, and three were higher, the worst by 0.8 and 1.2 eV. Once a slower reaction's top fell by 0.5 eV, which made it the fastest. Both searches share their potentials and their rules for sites, so they can miss the same path.", "Outside the rates, energies are electronic ones, extrapolated to no smearing, with no zero-point, thermal or entropy terms and no spin–orbit coupling. They hold for this slab and coverage, and the slab's size wasn't varied for this case.", "The face is one ideal slab, without steps, defects or impurities other than any that its description names, and it carries one such molecule in each cell.", "These are calculated steps on ideal slabs, and no forecast of whether or where a film grows, even where the methods agree. A rule that we built on such steps called 22 of 50 published cases of selective deposition rightly (44%), where always saying “no selectivity” gets 25."], "doubts": ["The full, ordered layer is an idealised ending."], "binding": {"value": {"quantity": "adsorption energy, which is negative where it binds. With its sign turned it's the barrier to desorption, if none lies in the way of adsorption", "eV": {"r²SCAN+rVV10": -0.94, "optB88-vdW": -1.11, "rev-vdW-DF2": -0.79, "RPBE": 0.69}, "agreement": "The slab's 3 methods with dispersion agree on the sign, and span 0.32 eV, or 34% of r²SCAN+rVV10's value. RPBE, without dispersion, has the opposite sign to r²SCAN+rVV10."}, "relaxed_poses_above_the_lowest_in_r²SCAN+rVV10_eV": "0.00, 0.00, 0.00, 0.00, 0.00, 0.02. These are the relaxations' own energies, before any search for a lower magnetic state.", "held_by": "no bond or hydrogen bond, going by distances", "shortest_distances_Å": {"its H to the face's H": 2.04}, "states": {"the surface alone": {"bonded_neighbours_Å": {"H92": "N91 1.01", "H96": "N95 1.01"}, "bader_charges_e": {"H92": 0.35, "H96": 0.35}, "work_function_eV": 2.49, "dipole_e_Å": 1.76}, "the free molecule": {"bonded_neighbours_Å": {"Hf121": "N151 2.04, N133 2.04, N142 2.05, C125 2.51, C124 2.53, C126 2.54, C122 2.55, C123 2.56", "H139": "C134 1.10", "H149": "C143 1.10"}, "bader_charges_e": {"Hf121": 2.35, "H139": -0.02, "H149": -0.02}, "homo_lumo_gap_eV": {"r²SCAN+rVV10": 3.76}}, "the bound molecule": {"bonded_neighbours_Å": {"H92": "N91 1.01", "H96": "N95 1.01", "Hf121": "N151 2.04, N133 2.05, N142 2.06, C126 2.49, C122 2.51, C125 2.52, C123 2.56, C124 2.56", "H139": "C134 1.10", "H149": "C143 1.10"}, "bader_charges_e": {"H92": 0.36, "H96": 0.35, "Hf121": 2.35, "H139": -0.01, "H149": 0.0, "sum over the atoms from the gas": 0.0}, "work_function_eV": 2.49, "dipole_e_Å": 1.76}}, "vibrations": {"method": "r²SCAN+rVV10, harmonic, with imaginary wavenumbers written as negative", "moving_atoms": "C11H23HfN3", "zero_point_energy_less_the_reactants_eV": 0.04, "wavenumbers_per_cm": [3229, 3213, 3209, 3198, 3189, 3096, 3092, 3079, 3077, 3065, 3057, 2981, 2977, 2967, 2959, 2957, 2948, 2924, 2920, 2920, 2917, 2913, 2908, 1508, 1505, 1503, 1491, 1487, 1485, 1479, 1479, 1476, 1470, 1466, 1464, 1462, 1459, 1451, 1447, 1446, 1424, 1421, 1421, 1388, 1384, 1286, 1270, 1267, 1263, 1170, 1158, 1153, 1151, 1147, 1144, 1138, 1102, 1100, 1097, 1089, 1083, 1073, 1072, 1072, 1040, 1032, 982, 969, 956, 909, 899, 864, 858, 806, 804, 800, 631, 631, 538, 532, 525, 351, 334, 328, 323, 310, 298, 287, 266, 261, 252, 249, 242, 224, 219, 210, 203, 200, 167, 137, 135, 126, 117, 111, 106, 85, 76, 52, 48, 43, 35, 28, 16, 11]}, "positions_Å": "N91 0.00 5.98 15.36; H92 0.02 5.99 16.37; N95 -2.58 13.45 15.35; H96 -2.56 13.51 16.36; Hf121 -1.67 8.85 19.62; C122 0.71 8.28 20.17; C123 0.74 8.59 18.79; C124 0.42 9.96 18.65; C125 0.20 10.50 19.94; C126 0.38 9.46 20.88; H127 0.89 7.31 20.61; H128 0.94 7.91 17.98; H129 0.36 10.49 17.71; H130 -0.07 11.52 20.17; H131 0.28 9.55 21.95; C132 -3.45 6.64 18.60; N133 -2.06 6.99 18.84; C134 -1.24 5.80 18.73; H135 -4.09 7.53 18.59; H136 -3.57 6.14 17.63; H137 -3.84 5.96 19.38; H138 -1.53 5.04 19.48; H139 -1.36 5.33 17.74; H140 -0.18 6.02 18.88; C141 -4.30 10.26 19.07; N142 -2.86 10.38 18.91; C143 -2.56 11.73 18.46; H144 -4.58 9.32 19.55; H145 -4.70 11.07 19.70; H146 -4.82 10.32 18.10; H147 -2.81 12.47 19.23; H148 -1.51 11.84 18.19; H149 -3.15 11.98 17.56; C150 -3.00 9.69 22.24; N151 -2.65 8.57 21.40; C152 -2.77 7.32 22.11; H153 -2.36 9.76 23.14; H154 -2.91 10.64 21.70; H155 -4.04 9.62 22.60; H156 -2.51 6.48 21.46; H157 -3.80 7.17 22.47; H158 -2.12 7.28 23.00"}, "reactions": [{"sort": "exchange of its NMe₂ with the face's N–H", "equation": "N–H* + HfCp(NMe₂)₃ → N–Hf(C₅H₅)(NMe₂)₂* + HNMe₂", "reacting_bonds": {"where_the_path's_search_began": "at an NH bonded to three Ti, with that group's own hydrogen", "bonds_to_form": ["H102–N142", "Hf121–N101"], "bonds_to_break": ["N101–H102"], "bonds_free_to_break_or_stay": ["Hf121–N142"]}, "outcome": "One saddle was found on the path.", "doubts": ["Some of these results are doubtful; see the notes after them."], "values": [{"quantity": "barrier, from the bound molecule to the highest saddle", "eV": {"r²SCAN+rVV10": 1.61, "optB88-vdW": 1.69, "rev-vdW-DF2": 1.7, "RPBE": 2.86}, "agreement": "The slab's 3 methods with dispersion span 0.09 eV, or 6% of r²SCAN+rVV10's value."}, {"quantity": "energy of the highest saddle, from the reactants apart", "eV": {"r²SCAN+rVV10": 0.66, "optB88-vdW": 0.58, "rev-vdW-DF2": 0.91, "RPBE": 3.55}, "agreement": "The slab's 3 methods with dispersion agree on the sign, and span 0.33 eV, or 50% of r²SCAN+rVV10's value. RPBE, without dispersion, has the same sign as r²SCAN+rVV10."}, {"quantity": "energy of the path's last minimum, from the reactants apart. It lies near or above the products apart, and no barrier between the two is known", "eV": {"r²SCAN+rVV10": 0.46, "optB88-vdW": 0.32, "rev-vdW-DF2": 0.67, "RPBE": 3.22}, "agreement": "The slab's 3 methods with dispersion agree on the sign, and span 0.35 eV, or 76% of r²SCAN+rVV10's value. RPBE, without dispersion, has the same sign as r²SCAN+rVV10."}, {"quantity": "reaction energy with the by-product in the gas, from the reactants apart", "eV": {"r²SCAN+rVV10": -0.46, "optB88-vdW": -0.48, "rev-vdW-DF2": -0.26, "RPBE": 1.31}, "agreement": "The slab's 3 methods with dispersion agree on the sign, and span 0.22 eV, or 48% of r²SCAN+rVV10's value. RPBE, without dispersion, has the opposite sign to r²SCAN+rVV10."}], "notes": ["Where two minima follow each other on the path, the saddle between them wasn't located. They can differ in conformation or in bonding."], "states": [{"state": "the path's start", "is": "a minimum", "energy_eV": -0.94, "lengths_Å": {"H102–N142": 2.49, "Hf121–N101": 4.77, "N101–H102": 1.02, "Hf121–N142": 2.05}, "bonded_neighbours_Å": {"N101": "H102 1.02, Ti80 2.02, Ti84 2.03, Ti81 2.03", "H102": "N101 1.02", "Hf121": "N151 2.04, N142 2.05, N133 2.06, C122 2.48, C123 2.51, C126 2.51, C124 2.56, C125 2.57", "N142": "C143 1.45, C141 1.46, Hf121 2.05"}, "bader_charges_e": {"N101": -1.46, "H102": 0.38, "Hf121": 2.35, "N142": -1.25, "sum over the atoms from the gas": 0.0}, "work_function_eV": 2.53, "dipole_e_Å": 1.74}, {"state": "intermediate 1", "is": "a minimum", "energy_eV": 0.42, "lengths_Å": {"H102–N142": 1.04, "Hf121–N101": 3.81, "N101–H102": 2.46, "Hf121–N142": 2.31}}, {"state": "the saddle", "is": "a saddle", "energy_eV": 0.66, "lengths_Å": {"H102–N142": 1.04, "Hf121–N101": 2.56, "N101–H102": 2.36, "Hf121–N142": 2.32}, "angles_deg": {"N101–H102–N142": 123, "Hf121–N142–H102": 95, "H102–N101–Hf121": 64, "N142–Hf121–N101": 77}, "imaginary_wavenumber_per_cm": 73, "bonded_neighbours_Å": {"N101": "Ti81 1.98, Ti84 2.05, Ti80 2.13, Hf121 2.56", "H102": "N142 1.04", "Hf121": "N133 2.05, N151 2.12, N142 2.32, N101 2.56, C124 2.42, C125 2.46, C123 2.75, C126 2.84", "N142": "H102 1.04, C141 1.48, C143 1.49, Hf121 2.32"}, "bader_charges_e": {"N101": -1.61, "H102": 0.46, "Hf121": 2.42, "N142": -1.16}, "work_function_eV": 2.56, "dipole_e_Å": 1.72}, {"state": "the path's end", "is": "a minimum", "energy_eV": 0.46, "lengths_Å": {"H102–N142": 1.04, "Hf121–N101": 2.35, "N101–H102": 2.4, "Hf121–N142": 2.31}, "bonded_neighbours_Å": {"N101": "Ti81 2.00, Ti84 2.07, Ti80 2.12, Hf121 2.35", "H102": "N142 1.04", "Hf121": "N133 2.06, N151 2.10, N142 2.31, N101 2.35, C124 2.36, C125 2.59", "N142": "H102 1.04, C141 1.47, C143 1.49, Hf121 2.31"}, "bader_charges_e": {"N101": -1.64, "H102": 0.45, "Hf121": 2.42, "N142": -1.16}, "work_function_eV": 2.88, "dipole_e_Å": 1.56, "other_bonds_since_the_reactants": "Hf121–C122, Hf121–C123 and Hf121–C126 parted"}, {"state": "the surface after the step", "is": "a minimum", "lengths_Å": {"Hf121–N101": 2.08}, "bonded_neighbours_Å": {"N101": "Ti80 2.06, Ti81 2.06, Ti84 2.09, Hf121 2.08", "Hf121": "N151 2.08, N101 2.08, N133 2.09, C125 2.54, C126 2.57, C124 2.59, C122 2.60, C123 2.61"}, "bader_charges_e": {"N101": -1.67, "Hf121": 2.38}, "work_function_eV": 2.73, "dipole_e_Å": 1.63}, {"state": "the leaving gas", "is": "a molecule of C₂H₇N", "lengths_Å": {"H102–N142": 1.01}, "bonded_neighbours_Å": {"H102": "N142 1.01", "N142": "H102 1.01, C141 1.45, C143 1.45"}, "bader_charges_e": {"H102": 0.34, "N142": -1.03}, "homo_lumo_gap_eV": {"r²SCAN+rVV10": 5.15}}], "vibrations_at_its_top": {"method": "r²SCAN+rVV10, harmonic, with imaginary wavenumbers written as negative", "moving_atoms": "C11H26HfN5", "zero_point_energy_less_the_reactants_eV": 0.18, "wavenumbers_per_cm": [3526, 3247, 3223, 3214, 3207, 3198, 3186, 3168, 3166, 3164, 3125, 3106, 3103, 3068, 3044, 3030, 3021, 2993, 2974, 2967, 2960, 2933, 2922, 2920, 2902, 2891, 1511, 1507, 1503, 1498, 1495, 1491, 1487, 1482, 1478, 1475, 1474, 1472, 1469, 1464, 1458, 1451, 1444, 1441, 1429, 1426, 1417, 1390, 1384, 1315, 1293, 1266, 1248, 1221, 1158, 1152, 1149, 1144, 1138, 1121, 1112, 1109, 1106, 1098, 1086, 1074, 1073, 1064, 1052, 1042, 1027, 971, 942, 916, 903, 882, 860, 858, 801, 782, 775, 771, 726, 698, 622, 619, 544, 539, 525, 514, 488, 468, 455, 440, 428, 418, 411, 388, 373, 324, 315, 310, 304, 288, 268, 266, 258, 241, 227, 221, 211, 203, 193, 190, 179, 170, 167, 154, 130, 127, 112, 106, 94, 82, 56, 48, 39, 35, -107]}, "positions_Å": {"the saddle": "Ti80 6.04 1.51 14.38; Ti81 3.53 2.99 14.47; Ti84 6.04 4.45 14.39; N101 5.16 3.03 15.59; H102 6.83 1.96 16.86; Hf121 4.96 3.28 18.13; C122 3.05 2.46 20.32; C123 2.50 3.31 19.35; C124 2.61 2.69 18.08; C125 3.31 1.46 18.28; C126 3.57 1.33 19.66; H127 3.14 2.67 21.37; H128 2.03 4.27 19.55; H129 2.20 3.04 17.15; H130 3.54 0.73 17.52; H131 4.11 0.52 20.13; C132 6.16 5.95 18.24; N133 4.85 5.33 18.12; C134 3.82 6.32 18.36; H135 6.31 6.70 17.46; H136 6.31 6.42 19.22; H137 6.96 5.20 18.13; H138 2.83 5.92 18.12; H139 3.80 6.65 19.41; H140 3.99 7.21 17.74; C141 8.14 2.45 18.32; N142 6.82 1.92 17.90; C143 6.75 0.47 18.20; H144 8.31 3.41 17.85; H145 8.18 2.56 19.40; H146 8.94 1.77 18.00; H147 7.32 0.25 19.10; H148 5.72 0.15 18.36; H149 7.17 -0.09 17.37; C150 6.29 2.42 20.89; N151 5.83 3.50 20.05; C152 5.48 4.57 20.96; H153 5.52 2.15 21.64; H154 6.51 1.52 20.34; H155 7.19 2.70 21.46; H156 5.02 5.42 20.45; H157 6.36 4.93 21.51; H158 4.76 4.23 21.72", "the surface after the step": "Ti80 6.02 1.50 14.36; Ti81 3.47 2.98 14.36; Ti84 6.03 4.46 14.31; N101 5.18 2.99 15.52; Hf121 5.25 3.12 17.60; C122 4.00 3.32 19.87; C123 3.10 3.83 18.90; C124 2.73 2.77 18.05; C125 3.41 1.61 18.47; C126 4.17 1.95 19.62; H127 4.47 3.89 20.66; H128 2.73 4.84 18.84; H129 2.05 2.85 17.21; H130 3.34 0.62 18.04; H131 4.80 1.27 20.18; C132 7.41 5.21 18.42; N133 6.00 4.99 18.17; C134 5.27 6.16 18.62; H135 7.80 6.05 17.82; H136 7.59 5.47 19.48; H137 8.01 4.33 18.20; H138 4.24 6.17 18.27; H139 5.26 6.25 19.72; H140 5.74 7.08 18.24; C150 6.98 0.52 18.14; N151 6.80 1.95 18.33; C152 7.33 2.30 19.64; H153 6.42 -0.06 18.89; H154 6.68 0.20 17.15; H155 8.04 0.24 18.27; H156 7.02 3.29 19.96; H157 8.43 2.27 19.65; H158 6.99 1.59 20.41"}, "notes_on_the_results": {"doubts": ["N101–H102 parted between the path's start and intermediate 1, where no saddle was located, so the saddles given are those of other parts of the step.", "Intermediate 1 lies 1.36 eV above the path's start. No path up to it was converged, so a higher saddle may lie there.", "In the saddle the molecule comes within 2.6 Å of its periodic image, so the values are those of a crowded layer."]}}, {"sort": "exchange of its C₅H₅ with the face's N–H", "equation": "N–H* + HfCp(NMe₂)₃ → N–Hf(NMe₂)₃* + CpH", "reacting_bonds": {"where_the_path's_search_began": "at an NH bonded to three Ti, with the proton of a neighbour, an NH bonded to three Ti", "bonds_to_form": ["H96–C123", "Hf121–N97"], "bonds_to_break": ["N95–H96"], "bonds_free_to_break_or_stay": ["Hf121–C122", "Hf121–C123", "Hf121–C124", "Hf121–C125", "Hf121–C126"]}, "outcome": "Two saddles were found on the path. The product has a lower form, which DFT relaxed from another start, and the way to it wasn't calculated.", "doubts": ["Some of these results are doubtful; see the notes after them."], "values": [{"quantity": "barrier, from the bound molecule to the highest saddle", "eV": {"r²SCAN+rVV10": 2.16, "optB88-vdW": 2.05, "rev-vdW-DF2": 2.1, "RPBE": 2.81}, "agreement": "The slab's 3 methods with dispersion span 0.11 eV, or 5% of r²SCAN+rVV10's value."}, {"quantity": "energy of the highest saddle, from the reactants apart", "eV": {"r²SCAN+rVV10": 1.22, "optB88-vdW": 0.94, "rev-vdW-DF2": 1.3, "RPBE": 3.5}, "agreement": "The slab's 3 methods with dispersion agree on the sign, and span 0.36 eV, or 30% of r²SCAN+rVV10's value. RPBE, without dispersion, has the same sign as r²SCAN+rVV10."}, {"quantity": "reaction energy with all the products on the surface, from the reactants apart"}, {"quantity": "reaction energy with the by-product in the gas, from the reactants apart", "eV": {"r²SCAN+rVV10": -0.03, "optB88-vdW": -0.17, "rev-vdW-DF2": 0.07, "RPBE": 1.58}, "agreement": "The slab's 3 methods with dispersion disagree on the sign, and span 0.24 eV."}, {"quantity": "the same, with the product in its settled form", "eV": {"r²SCAN+rVV10": -0.61, "optB88-vdW": -0.74, "rev-vdW-DF2": -0.5, "RPBE": 1.03}, "agreement": "The slab's 3 methods with dispersion agree on the sign, and span 0.24 eV, or 39% of r²SCAN+rVV10's value. RPBE, without dispersion, has the opposite sign to r²SCAN+rVV10."}, {"quantity": "desorption energy of the by-product, which includes the surface's relaxation afterwards, with no barrier searched for"}], "notes": ["Where two minima follow each other on the path, the saddle between them wasn't located. They can differ in conformation or in bonding."], "states": [{"state": "saddle 1", "is": "a saddle", "energy_eV": 1.22, "lengths_Å": {"H96–C123": 2.21, "Hf121–N97": 2.85, "N95–H96": 1.02, "Hf121–C122": 3.24, "Hf121–C123": 2.5, "Hf121–C124": 3.46, "Hf121–C125": 4.38, "Hf121–C126": 4.27}, "angles_deg": {"N95–H96–C123": 134, "Hf121–C123–H96": 125, "C122–Hf121–N97": 77, "C123–Hf121–N97": 74, "C124–Hf121–N97": 91, "C125–Hf121–N97": 97, "C126–Hf121–N97": 90}, "imaginary_wavenumber_per_cm": 37, "bonded_neighbours_Å": {"N95": "H96 1.02, Ti81 2.00, Ti78 2.01, Ti82 2.02", "H96": "N95 1.02", "N97": "H98 1.03, Ti83 2.04, Ti82 2.16, Ti79 2.21", "Hf121": "N142 2.00, N151 2.01, N133 2.11, C123 2.50", "C122": "H127 1.08, C126 1.39, C123 1.44", "C123": "H128 1.09, C124 1.43, C122 1.44, Hf121 2.50", "C124": "H129 1.08, C125 1.39, C123 1.43", "C125": "H130 1.08, C124 1.39, C126 1.42", "C126": "H131 1.08, C122 1.39, C125 1.42"}, "bader_charges_e": {"N95": -1.48, "H96": 0.42, "N97": -1.55, "Hf121": 2.39, "C122": -0.12, "C123": -0.34, "C124": -0.09, "C125": -0.07, "C126": -0.07}, "work_function_eV": 3.4, "dipole_e_Å": 1.29}, {"state": "the path's end", "is": "a minimum", "energy_eV": -0.55, "lengths_Å": {"H96–C123": 1.1, "Hf121–N97": 2.35, "N95–H96": 3.0, "Hf121–C122": 5.88, "Hf121–C123": 5.01, "Hf121–C124": 5.9, "Hf121–C125": 6.33, "Hf121–C126": 6.25}, "bonded_neighbours_Å": {"N95": "Ti82 1.89, Ti81 1.91, Ti78 1.92", "H96": "C123 1.10", "N97": "H98 1.02, Ti82 2.07, Ti83 2.10, Ti79 2.19, Hf121 2.35", "Hf121": "N151 2.09, N142 2.10, N133 2.11, N105 2.31, N97 2.35, N103 2.38", "C122": "H127 1.08, C126 1.35, C123 1.49", "C123": "H96 1.10, H128 1.10, C122 1.49, C124 1.49", "C124": "H129 1.08, C125 1.35, C123 1.49", "C125": "H130 1.08, C124 1.35, C126 1.46", "C126": "H131 1.08, C122 1.35, C125 1.46"}, "bader_charges_e": {"N95": -1.4, "H96": 0.04, "N97": -1.57, "Hf121": 2.5, "C122": -0.05, "C123": -0.01, "C124": -0.07, "C125": -0.04, "C126": -0.04}, "work_function_eV": 3.53, "dipole_e_Å": 1.22, "other_bonds_since_the_reactants": "N103–Hf121 and N105–Hf121 formed"}, {"state": "the surface after the step", "is": "a minimum", "lengths_Å": {"Hf121–N97": 2.34}, "bonded_neighbours_Å": {"N95": "Ti82 1.89, Ti81 1.90, Ti78 1.92", "N97": "H98 1.02, Ti82 2.07, Ti83 2.10, Ti79 2.18, Hf121 2.34", "Hf121": "N151 2.08, N142 2.11, N133 2.11, N105 2.31, N97 2.34, N103 2.38"}, "bader_charges_e": {"N95": -1.39, "N97": -1.57, "Hf121": 2.5}, "work_function_eV": 3.5, "dipole_e_Å": 1.24, "other_bonds_since_the_reactants": "N103–Hf121 and N105–Hf121 formed"}, {"state": "the settled product", "bonded_neighbours_Å": {"N95": "H106 1.01, Ti82 2.02, Ti78 2.02, Ti81 2.02", "N97": "H98 1.02, Ti83 2.08, Ti82 2.08, Ti79 2.18, Hf121 2.38", "Hf121": "N133 2.10, N151 2.11, N142 2.11, N105 2.20, N97 2.38, N103 2.45"}, "bader_charges_e": {"N95": -1.45, "N97": -1.56, "Hf121": 2.5}, "work_function_eV": 3.5, "dipole_e_Å": 1.24}], "notes_on_the_results": {"doubts": ["In saddle 1 the molecule comes within 2.7 Å of its periodic image, so the values are those of a crowded layer."]}}], "rates": {"about": "Rates are by transition-state theory, from each named method's energies on r²SCAN+rVV10's structures, with a value for each temperature. The spread is the range of the methods' logarithms. rev-vdW-DF2 and optB88-vdW are close kin, so their agreement shows little. Gases are ideal, with their translation, rigid rotation, symmetry number and spin. Calculated vibrations are r²SCAN+rVV10's harmonic ones, of the whole molecule and of the surface's light atoms that it engages. A small imaginary one counts as real, and any under 50 cm⁻¹ is raised to that. Estimated vibrations come from a rule of ours, which turns a gas's rigid motions into soft vibrations and is fitted to calculated ones, so their prefactors are only typical ones. On 919 calculated states, most of them outside that fit, it misses the free energy's thermal part by 12% on average (about 13-fold in a rate at 280 °C), and by far more with bulky ligands, so it's shifted to match a like calculated state where there is one. Every site is taken to cover 0.2 nm², to match the calculated one, to ignore its neighbours and to trap each molecule that strikes it while it's empty. Desorption follows from that by detailed balance. “At once” marks a constant over kT/h, about 10¹³ s⁻¹, where this theory fails and no spread is given. A reaction's rate is how fast an unreacted site is converted for good, if that were its only reaction. A product can fall back until its by-product leaves, or until a further step uses it up, which is assumed to take a second. Only the time that a site spends unreacted is counted, so a rate can exceed that step's. The rate includes the wait for a molecule, so it can't exceed the collisions, and methods that all reach that limit may still differ on the barrier. Tunnelling, other conformers and a weakly bound molecule's free gliding are left out, so the spread isn't the whole error. These are single steps on an ideal face, and not rates of growth.", "celsius": [150, 250, 350, 450], "gas_pressure_Pa": 10, "log10_collisions_with_a_site_per_second": [4.1, 4.1, 4.0, 4.0], "the_whole_molecule": {"vibrations": "calculated", "entropy_of_adsorption_J_per_mol_K_at_250_C_and_1_bar": -218, "desorption": {"log10_prefactor_per_second_at_250_C": 19.3, "arrhenius_activation_energy_eV_at_250_C": {"r²SCAN+rVV10": 0.83, "rev-vdW-DF2": 0.68, "optB88-vdW": 1.0}, "log10_rate_constant_per_second": {"r²SCAN+rVV10": [9.3, 11.2, 12.5, "at once"], "rev-vdW-DF2": [11.1, 12.7, "at once", "at once"], "optB88-vdW": [7.3, 9.6, 11.1, 12.2], "spread": [3.8, 3.1, null, null]}}, "log10_share_of_sites_taken_if_it_did_not_react": {"r²SCAN+rVV10": [-5.2, -7.1, -8.5, -9.4], "rev-vdW-DF2": [-7.0, -8.6, -9.7, -10.4], "optB88-vdW": [-3.2, -5.5, -7.1, -8.2], "spread": [3.8, 3.1, 2.6, 2.2]}}, "reactions": [{"equation": "N–H* + HfCp(NMe₂)₃ → N–Hf(C₅H₅)(NMe₂)₂* + HNMe₂", "vibrations": "calculated", "over_its_transition_state_from_the_bound_molecule": {"log10_prefactor_per_second_at_250_C": 9.9, "arrhenius_activation_energy_eV_at_250_C": {"r²SCAN+rVV10": 1.69, "rev-vdW-DF2": 1.79, "optB88-vdW": 1.77}, "log10_rate_constant_per_second": {"r²SCAN+rVV10": [-10.2, -6.3, -3.7, -1.9], "rev-vdW-DF2": [-11.4, -7.3, -4.5, -2.5], "optB88-vdW": [-11.2, -7.1, -4.4, -2.4], "spread": [1.2, 1.0, 0.8, 0.6]}}, "log10_reverse_rate_constant_per_second": {"r²SCAN+rVV10": [9.3, 9.8, 10.2, 10.4], "rev-vdW-DF2": [8.8, 9.4, 9.8, 10.1], "optB88-vdW": [8.6, 9.2, 9.7, 10.0], "spread": [0.7, 0.6, 0.5, 0.4]}, "log10_chance_that_a_colliding_molecule_reacts_before_it_leaves": {"r²SCAN+rVV10": [-19.5, -17.6, -16.2, -15.3], "rev-vdW-DF2": [-22.4, -19.9, -18.2, -17.0], "optB88-vdW": [-18.5, -16.7, -15.5, -14.7], "spread": [3.9, 3.2, 2.7, 2.3]}, "log10_rate_per_site_per_second_if_it_were_the_only_reaction": {"r²SCAN+rVV10": [-15.4, -13.5, -12.2, -11.3], "rev-vdW-DF2": [-18.3, -15.9, -14.2, -13.0], "optB88-vdW": [-14.3, -12.7, -11.5, -10.7], "spread": [4.0, 3.2, 2.7, 2.3]}}, {"equation": "N–H* + HfCp(NMe₂)₃ → N–Hf(NMe₂)₃* + CpH", "vibrations": "calculated and estimated", "over_its_transition_state_from_the_bound_molecule": {"log10_prefactor_per_second_at_250_C": 9.9, "log10_rate_constant_per_second": {"r²SCAN+rVV10": [-16.8, -11.7, -8.2, -5.7], "rev-vdW-DF2": [-16.0, -11.0, -7.7, -5.3], "optB88-vdW": [-15.5, -10.6, -7.3, -5.0], "spread": [1.3, 1.1, 0.9, 0.7]}}, "log10_rate_per_site_per_second_if_it_were_the_only_reaction": {"r²SCAN+rVV10": [-22.0, -18.8, -16.7, -15.1], "rev-vdW-DF2": [-23.0, -19.6, -17.4, -15.7], "optB88-vdW": [-18.7, -16.1, -14.4, -13.2], "spread": [4.3, 3.5, 3.0, 2.5]}}]}, "run_times": ["placing of the adsorbate's starts, by geometry alone: 8 s on 4 vCPUs (Intel Xeon).", "relaxations with a learned potential, and not DFT, 2 runs (158 atoms): 4 to 62 s each on one shared H100.", "anneals by molecular dynamics, and relaxations with a learned potential, and not DFT, 3 runs (147 to 158 atoms): 54 to 65 s each on one shared H100.", "search for poses with the learned potential PET-MAD-S 1.6.0 and D3 (158 atoms): 2,191 s on 16 vCPUs (AMD EPYC).", "r²SCAN+rVV10 relaxation, with the learned potential PET-MAD choosing the steps, 13 runs (120 to 158 atoms): 141 to 953 s each on 16 vCPUs (AMD EPYC, Intel Xeon).", "r²SCAN+rVV10 single point, with a search for lower electronic states, 18 runs (120 to 158 atoms): 807 to 3,442 s each on 16 vCPUs (AMD EPYC, Intel Xeon).", "r²SCAN+rVV10 relaxation of a molecule in the DFT code, with the learned potential PET-MAD choosing the steps (38 atoms): 79 s on 16 vCPUs (AMD EPYC).", "r²SCAN+rVV10 single point of a molecule in the DFT code, with a search for lower electronic states (38 atoms): 49 s on 16 vCPUs (AMD EPYC).", "search for the step's paths with the learned potential PET-MAD and D3(BJ), 2 runs (158 atoms): 9,259 to 20,421 s each on 16 vCPUs (AMD EPYC).", "r²SCAN+rVV10 search for saddles and their ends in the DFT code, with the learned potential PET-MAD choosing the steps, 2 runs (158 atoms): 5,408 to 5,448 s each on 32 vCPUs (Intel Xeon).", "r²SCAN+rVV10 relaxation of a molecule in the DFT code, with the learned potential PET-MAD choosing the steps, 2 runs (10 to 11 atoms): 48 s each on 8 vCPUs (Intel Xeon).", "r²SCAN+rVV10 single point of a molecule in the DFT code, with a search for lower electronic states, 2 runs (10 to 11 atoms): 47 to 55 s each on 8 vCPUs (AMD EPYC, Intel Xeon).", "rev-vdW-DF2 single point of a molecule in the DFT code, with a search for lower electronic states (38 atoms): 27 s on 16 vCPUs (AMD EPYC).", "optB88-vdW single point of a molecule in the DFT code, with a search for lower electronic states (38 atoms): 33 s on 16 vCPUs (AMD EPYC).", "RPBE single point of a molecule in the DFT code, with a search for lower electronic states (38 atoms): 28 s on 16 vCPUs (AMD EPYC).", "rev-vdW-DF2 single point of a molecule in the DFT code, with a search for lower electronic states, 2 runs (10 to 11 atoms): 25 to 39 s each on 8 vCPUs (AMD EPYC, Intel Xeon).", "optB88-vdW single point of a molecule in the DFT code, with a search for lower electronic states, 2 runs (10 to 11 atoms): 23 to 39 s each on 8 vCPUs (AMD EPYC, Intel Xeon).", "RPBE single point of a molecule in the DFT code, with a search for lower electronic states, 2 runs (10 to 11 atoms): 15 to 23 s each on 8 vCPUs (AMD EPYC, Intel Xeon).", "rev-vdW-DF2 single point, with a search for lower electronic states, 3 runs (120 to 158 atoms): 449 to 1,034 s each on 16 vCPUs (AMD EPYC, Intel Xeon).", "optB88-vdW single point, with a search for lower electronic states, 3 runs (120 to 158 atoms): 452 to 1,455 s each on 16 vCPUs (AMD EPYC, Intel Xeon).", "RPBE single point, with a search for lower electronic states, 3 runs (120 to 158 atoms): 469 to 1,087 s each on 16 vCPUs (AMD EPYC, Intel Xeon).", "rev-vdW-DF2 single points on 4 structures in the DFT code, with a search for lower electronic states (158 atoms): 2,671 s on 16 vCPUs (Intel Xeon).", "optB88-vdW single points on 4 structures in the DFT code, with a search for lower electronic states (158 atoms): 3,485 s on 16 vCPUs (Intel Xeon).", "RPBE single points on 4 structures in the DFT code, with a search for lower electronic states (158 atoms): 4,685 s on 16 vCPUs (Intel Xeon).", "rev-vdW-DF2 single points on 5 structures in the DFT code, with a search for lower electronic states (158 atoms): 5,181 s on 16 vCPUs (Intel Xeon).", "optB88-vdW single points on 5 structures in the DFT code, with a search for lower electronic states (158 atoms): 2,443 s on 16 vCPUs (AMD EPYC).", "RPBE single points on 5 structures in the DFT code, with a search for lower electronic states (158 atoms): 2,355 s on 16 vCPUs (AMD EPYC).", "r²SCAN+rVV10 force constants by finite differences in the DFT code, 17 runs (38 to 158 atoms): 1,331 to 11,907 s each on 16 vCPUs (AMD EPYC, Intel Xeon).", "r²SCAN+rVV10 force constants by finite differences in the DFT code (10 atoms): 239 s on 8 vCPUs (AMD EPYC)."]}